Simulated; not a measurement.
{"property": "adsorption energy", "adsorbate": "GeH4", "adsorbate_name": "germane", "adsorbate_formula": "H4Ge", "surface": "TiN(111), with a full layer of O in the places of the next N, and H on one O in three", "series": ["Adsorption of the hydrides of Ge, As, Se and Br on TiN(111), with a full layer of O in the places of the next N, and H on one O in three, changing the element", "Adsorption of GeH4 on the metals, nitrides and oxides that meet in selective deposition, changing the surface", "Adsorption of GeH4 on TiN(111), changing how the surface is ended"], "definition": "The energy of the slab with one adsorbate, less those of the relaxed clean slab and the free adsorbate, so that a negative one means binding. It has no zero-point, thermal or spin–orbit term.", "method": "Plane-wave PAW DFT, with a dipole correction and Gaussian smearing of 0.2 eV, extrapolated to none. r²SCAN+rVV10 relaxed the slabs at a cutoff of 570 eV with a shifted 2×2 mesh, and their energies are single points with a shifted 3×3 mesh. rev-vdW-DF2 and vdW-DF2 each relaxed the lowest structure and its references again, with no search of its own (so a looser form may be lower in it) and with the slab scaled to its own lattice, at 510 eV (570 for vdW-DF2). The free adsorbate is in a box, at Γ with 0.01 eV of smearing. The DFT code's cutoffs are the middle of a smooth edge, and its single points have its search for lower electronic states. The slab's runs have no spin.", "slab": "The slab was cut from the bulk crystal, with 7 atomic layers, of which 4 are Ti. The lowest 3 are held at the bulk's places. A held layer of O covers its back. Its cell has 48 Ti, 36 N, 24 O and 4 H, and one adsorbate on one side, which is 1.08 per nm².", "search": "The learned potential PET-MAD with D3 and another learned potential proposed poses from 208 starts and 48 further moves. DFT took a few steps in 10 trials, and went on to relax 4. The search was for the whole molecule, and didn't look for its reactions, whose products may lie much lower. Starts were put in contact, so a barrier may lie between the gas and a structure here.", "known_errors": "This sort of face wasn't checked against measurements. On others r²SCAN+rVV10 mostly bound small adsorbates too strongly, with mean errors of 23% for atoms, radicals and CO on bare metals, 31% for other molecules there and 41% on bare conducting compounds. Against the RPA on its own structures, on Cu, Ru, Mo and TiN, r²SCAN+rVV10 bound molecules more strongly by 0.42 eV on average (44%, in 38 cases), and atoms and radicals by 0.45 eV (12%, in 17). rev-vdW-DF2 did so by 21% and 13%. In 70 random cases, two searches that were at least as thorough as this one differed by over 0.05 eV in five (by up to 1.2 eV, or about 50%), and in a sixth only one of them found a minimum with the molecule whole. So a lower structure is missed in a few per cent or more. In 25 cases, 1.3 to 2 times the area moved the energy by 0.02 eV on average (1%), and 0.19 at most. On ten metallic faces two more held layers moved CO's and O's energies by 0.06 eV on average (2%), and by 0.13 at most.", "notes": ["The full, ordered layer is an idealised ending."], "adsorption_energy_eV": {"r²SCAN+rVV10": -0.29, "rev-vdW-DF2": -0.27, "vdW-DF2": -0.31}, "agreement": "The 3 functionals agree on the sign. They span 0.04 eV, or 14% of r²SCAN+rVV10's value.", "in_r²SCAN+rVV10": {"geometry": {"about": "A bond here is a distance within 0.4 Å of the sum of two covalent radii, or 0.3 Å with H.", "binding": "No atom of it is within bonding distance of the surface, and it has no ordinary hydrogen bond.", "pair_that_comes_nearest_to_a_bond_ang": {"adsorbate Ge to surface O": 3.03}, "height_of_its_lowest_Ge_over_the_outermost_O_ang": 2.99, "its_most_changed_bonds_free_and_adsorbed_ang": {"Ge–H": [[1.519, 1.527], [1.519, 1.521], [1.519, 1.52], [1.52, 1.52]]}, "largest_move_in_the_slab_but_for_H_ang": {"Ti": 0.01}, "shortest_distance_to_its_periodic_images_ang": 8.11}, "parts_of_the_energy_eV": {"straining_the_slab": 0.0, "straining_the_adsorbate": 0.0, "joining_the_two_in_those_shapes": -0.29}, "rVV10's_term_within_the_whole_eV": -0.17, "bader_charges_e": {"net_on_the_adsorbate's_atoms": 0.02}, "dipole_of_the_free_adsorbate_debye": 0.0, "work_function_clean_and_covered_eV": [3.53, 3.65], "vibrations": {"about": "Harmonic and unscaled. The slab is fixed. Modes against the surface are rough, and those under 100 cm⁻¹ aren't listed.", "free_per_cm": [2177, 2176, 2176, 2163, 942, 941, 822, 820, 820], "adsorbed_per_cm": [2166, 2165, 2156, 2142, 929, 929, 815, 812, 812, 223, 223], "change_of_zero_point_energy_on_adsorption_eV": 0.03}, "structure": {"about": "In Å, from the slab's nearest atom, with z along the outward normal.", "cell_ang": [[10.347, 0.0, 0.0], [-5.174, 8.961, 0.0], [0.0, 0.0, 27.0]], "adsorbate": ["Ge -2.55 -1.49 1.95", "H -3.98 -1.31 1.47", "H -2.54 -1.49 3.48", "H -1.68 -0.34 1.47", "H -1.99 -2.81 1.46"], "nearest_atoms_of_the_slab": ["H 0.00 0.00 0.00", "H -2.56 -4.45 0.00", "H -5.13 -0.01 0.00", "O -2.56 -1.48 -1.08", "O 0.03 0.01 -0.96", "O -2.56 -4.47 -0.96", "O -5.14 0.01 -0.96", "O 0.03 -2.98 -1.07", "O -2.56 1.50 -1.07", "O -5.14 -2.98 -1.07", "Ti -1.65 -2.91 -2.09", "Ti -1.77 0.01 -2.10", "Ti -4.24 -1.55 -2.10"]}}, "as_the_other_functionals_relaxed_it": {"rev-vdW-DF2": {"lattice_longer_by_percent": 0.1, "distance_from_its_Ge_to_O_ang": 3.12}, "vdW-DF2": {"lattice_longer_by_percent": 2.5, "distance_from_its_Ge_to_O_ang": 3.18}}, "orbital_levels_from_the_vacuum_eV": {"about": "An empty level within 1.2 eV of the vacuum is left out.", "r²SCAN+rVV10": {"free_adsorbate": {"highest_filled": -8.66}}}, "runs_below": "They are those on the slab with its adsorbate, and any that ran out of memory. The references' had like inputs, and are left out with their warnings. The first steps were stopped after six on purpose, which the DFT code can call a failure.", "run_times": ["relaxations with a learned potential, and not DFT (117 atoms): 23 s on one shared H100.", "search for poses with the learned potential PET-MAD-S 1.6.0 and D3 (117 atoms): 1,002 s on 16 vCPUs (AMD EPYC).", "r²SCAN+rVV10 first steps from several poses in the DFT code, 3 runs (117 atoms): 404 to 1,563 s each on 8 vCPUs (AMD EPYC, Intel Xeon).", "r²SCAN+rVV10 relaxation, 3 runs (117 atoms): 75 to 96 s each on 8 vCPUs (AMD EPYC).", "r²SCAN+rVV10 forces at displaced structures, for vibrations, in the DFT code (117 atoms): 1,748 s on 8 vCPUs (AMD EPYC).", "r²SCAN+rVV10 single point, 4 runs (117 atoms): 314 to 443 s each on 8 vCPUs (AMD EPYC).", "rev-vdW-DF2 relaxation (117 atoms): 193 s on 8 vCPUs (AMD EPYC).", "rev-vdW-DF2 single point (117 atoms): 83 s on 8 vCPUs (AMD EPYC).", "vdW-DF2 relaxation (117 atoms): 281 s on 8 vCPUs (AMD EPYC).", "vdW-DF2 single point (117 atoms): 106 s on 8 vCPUs (AMD EPYC)."]}